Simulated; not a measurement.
{"material": "amorphous SiO₂/largely crystalline HfO₂ with an oxide layer of Tm", "family": "dipole layers between amorphous silica and largely crystalline hafnia", "design": {"dopant": "Tm", "codopant": null, "share": 50}, "added_cations_1e14_per_cm2": {"Tm": 7.26}, "method": "Learned potentials made this structure. NEP89 quenched the two films, and PET-MAD relaxed them, and then, with every mass set to 25 u, melted the middle of the stack at 5000 K, held it at 3200 K for 4.5 ps, cooled it to 1400 K in 9 ps and then to 100 K, and relaxed it. r²SCAN in our DFT code at 500 eV (PAW, Γ point, dipole correction) then relaxed it for up to 12 steps, towards 0.12 eV/Å. Atoms tagged 0 stayed where the potentials put them, and those tagged 2 moved as one body. The undoped stacks' and crystalline oxides' values were calculated beforehand in our DFT code, with the same PAW files. A threshold shift is the vacuum step of a blank, which is the same stack with a layer of HfO₂, less this stack's. The learned potential is poor for open 4f shells, so it melted Lu in place of Tm, and only the DFT relaxation tells the two apart. There Tm is trivalent, with its 4f electrons held in the core, so their levels are left out of the gap.", "check_against_measurements": "This method missed its check: for six elements, differences between mean shifts were 0.32 V off, where 0.25 was allowed and predicting no change gives 0.44. That supports a large change's direction, and not its size. The other quantities are unchecked. No measured shift was compared for Tm.", "limits": "There is no silicon channel, gate metal or fixed charge, and the layer was put at the interface by hand. The potentials have no explicit long-range electrostatics. PET-MAD's energies favour large dipoles more than r²SCAN's do, so it probably exaggerates differences between layers. The slab's free faces can set its gap. The melt's height is fixed by an assumed volume for each oxide, which the added thickness mostly repeats.", "note": "This is one small glass. Its step scatters from glass to glass by 0.6 to 1.2 V, depending on the layer, so only the mean of many is a prediction. A state's shares are as our DFT code divides it among the atoms, and another division would give other shares.", "caution": "Some of these results are doubtful; see the notes after them.", "zero_of_the_shifts": "The blank only adds HfO₂ to HfO₂, which should shift nothing, yet its vacuum step lies 0.26 ± 0.05 V from that of the stack with no layer, for an unknown cause. So the zero of these shifts is unsure by about that much, and those from the blank were mostly more negative than the measured ones.", "threshold_shift_of_all_cells_V": {"mean": -0.266, "standard_error": 0.083, "cells": 126, "mean_from_the_stack_with_no_layer": -0.01}, "r2SCAN": {"vacuum_step_hafnia_less_silica_eV": -0.672, "slab_gap_eV": 4.36, "highest_filled_state_shares": {"Si": 0.01, "O": 0.93, "Hf": 0.05, "Tm": 0.01}, "lowest_empty_state_shares": {"Si": 0.0, "O": 0.4, "Hf": 0.59, "Tm": 0.01}, "threshold_shift_V": -0.944, "largest_force_left_eV_per_angstrom": 0.08, "dopants": {"Tm": {"effective_coordination_number": 5.19, "oxygen_bond_angstrom": 2.194, "share_of_its_oxygens_on_Si": 0.54, "share_of_its_oxygens_on_Hf": 0.72}}, "Si_O_Si_bridges": 37, "oxygens_on_one_Si": 22, "O_O_bonds": 0}, "structure_from_the_learned_potentials": {"cell_angstrom": [10.5, 10.5, 29.0], "elements": "Si O Si O O O O O O Si O O O O Si Si O Si O Si O O O O Si O Si Si O O Si O O Si Si Si O O O Si O Si O O O Si Si Si Si O O O O O O O O O O O Si Si O O Si O O Si O O O O Hf O O O O O O O O O O O Hf Hf Hf O Hf O O O O O Hf Hf O O Hf O Hf O O O Hf O O O O Hf Hf O O Hf O O O O Hf Hf O O Hf Hf O O Hf O O Hf O O O Hf Hf O O O Hf O Hf O Hf O O O O O O Tm Tm Tm O Tm Tm Tm O Tm O O Tm O O O", "tags": "11101010110010101110000110000110000010011010110111100110111000100001110011112122211211121222111221212222121122212221211121121112211112211221222211111111111111111111", "positions_angstrom": [[8.023, 2.605, 13.069], [8.195, 4.151, 12.442], [3.84, 5.251, 14.939], [9.895, 1.526, 6.114], [8.363, 1.603, 11.767], [2.95, 8.216, 5.392], [5.765, 8.846, 18.456], [3.954, 6.67, 8.817], [8.968, 6.418, 13.301], [1.949, 0.39, 15.079], [7.539, 0.433, 5.346], [5.524, 9.154, 5.317], [4.479, 6.119, 16.138], [8.316, 4.594, 7.758], [9.166, 0.336, 11.068], [4.426, 3.384, 8.64], [4.138, 1.18, 12.024], [6.929, 5.361, 8.269], [1.965, 2.257, 10.474], [0.412, 2.685, 6.657], [1.203, 8.597, 7.304], [1.874, 0.763, 8.282], [1.94, 2.366, 6.241], [6.207, 6.676, 7.497], [9.251, 8.858, 16.256], [10.326, 4.081, 6.092], [7.068, 9.426, 5.787], [8.041, 10.284, 8.387], [0.317, 2.795, 8.286], [2.439, 5.874, 14.374], [3.317, 2.441, 11.357], [9.375, 7.399, 7.338], [2.1, 6.208, 6.886], [9.219, 7.242, 5.72], [4.06, 9.236, 6.047], [2.875, 1.327, 7.092], [8.606, 10.378, 16.229], [3.12, 4.274, 8.312], [8.546, 5.795, 5.395], [9.528, 5.208, 12.415], [9.021, 2.901, 17.796], [1.636, 7.568, 6.114], [9.438, 9.698, 12.126], [5.764, 4.244, 8.287], [7.263, 5.945, 9.718], [6.41, 7.005, 10.631], [8.265, 1.59, 6.223], [5.111, 7.652, 8.297], [0.541, 6.777, 10.516], [4.431, 3.001, 10.242], [7.857, 10.38, 10.021], [0.289, 7.352, 5.187], [3.415, 0.221, 6.048], [9.908, 5.651, 10.908], [5.818, 8.193, 9.663], [9.588, 9.929, 8.051], [5.4, 6.175, 11.534], [6.408, 2.324, 13.129], [10.36, 0.887, 10.155], [7.849, 1.303, 7.802], [10.303, 8.498, 8.101], [2.657, 5.803, 8.361], [1.544, 6.004, 9.497], [7.112, 9.356, 7.419], [8.732, 4.411, 6.214], [4.313, 8.902, 7.598], [8.168, 8.371, 5.186], [0.99, 1.694, 9.31], [7.466, 7.63, 11.654], [10.422, 8.016, 9.63], [4.19, 2.051, 7.738], [7.878, 3.098, 5.721], [5.954, 7.617, 16.292], [6.171, 0.88, 17.932], [0.552, 3.185, 19.592], [4.826, 9.071, 15.971], [0.768, 4.291, 23.813], [2.431, 0.916, 18.147], [4.27, 4.292, 23.813], [0.769, 9.541, 23.814], [9.521, 1.882, 21.804], [4.277, 1.135, 20.113], [9.72, 8.42, 14.772], [7.769, 9.54, 23.813], [7.628, 10.008, 18.232], [1.466, 3.723, 14.455], [6.263, 7.341, 19.679], [4.271, 9.54, 23.813], [2.367, 7.287, 19.63], [6.02, 9.857, 21.994], [6.018, 1.884, 21.804], [9.521, 9.857, 21.993], [7.846, 8.217, 16.846], [10.269, 8.46, 17.465], [0.862, 4.617, 18.173], [2.519, 8.39, 23.384], [4.266, 7.1, 23.751], [8.034, 8.474, 19.587], [9.52, 3.14, 23.386], [7.804, 3.159, 20.074], [4.27, 5.725, 22.283], [7.772, 4.291, 23.814], [7.772, 7.098, 23.754], [4.271, 1.85, 23.76], [9.616, 7.177, 19.585], [2.519, 4.609, 21.995], [4.302, 6.366, 19.962], [5.719, 3.606, 18.54], [9.52, 4.604, 21.991], [6.02, 3.14, 23.387], [9.52, 8.389, 23.385], [6.743, 7.365, 14.459], [0.77, 7.098, 23.758], [4.271, 0.478, 22.288], [2.514, 7.136, 21.8], [2.809, 8.875, 18.489], [0.77, 1.85, 23.759], [1.17, 1.739, 14.456], [8.145, 8.529, 13.27], [0.978, 9.959, 18.411], [2.522, 1.888, 21.805], [0.911, 0.123, 16.343], [9.424, 1.985, 19.655], [2.52, 3.142, 23.388], [0.829, 0.698, 20.178], [0.669, 8.464, 19.854], [2.405, 2.07, 19.705], [6.021, 4.608, 21.995], [6.021, 7.133, 21.802], [6.102, 2.005, 19.659], [7.805, 5.992, 20.166], [2.798, 3.702, 18.668], [7.654, 0.61, 20.091], [7.771, 0.475, 22.286], [0.769, 5.727, 22.284], [9.571, 0.394, 18.409], [2.235, 6.117, 18.005], [7.77, 1.848, 23.756], [0.771, 0.477, 22.287], [0.799, 5.916, 20.155], [7.772, 5.724, 22.284], [9.523, 7.133, 21.802], [6.02, 8.39, 23.384], [2.521, 9.861, 21.996], [3.47, 0.918, 15.427], [3.331, 3.769, 15.474], [0.644, 3.841, 16.275], [6.778, 9.923, 13.12], [8.798, 2.406, 14.414], [9.797, 1.729, 16.162], [6.181, 0.663, 11.711], [4.272, 5.088, 18.095], [5.084, 4.698, 14.046], [4.243, 10.301, 17.521], [7.746, 4.54, 18.482], [1.198, 7.703, 13.87], [2.975, 3.246, 12.742], [6.641, 5.729, 13.116], [0.224, 4.443, 13.137], [1.142, 7.361, 11.871], [4.431, 2.365, 14.109], [1.969, 9.556, 14.186], [9.614, 5.713, 18.18], [6.262, 6.227, 17.999]]}, "structure_after_r2SCAN": {"cell_angstrom": [10.5, 10.5, 29.0], "elements": "Si O Si O O O O O O Si O O O O Si Si O Si O Si O O O O Si O Si Si O O Si O O Si Si Si O O O Si O Si O O O Si Si Si Si O O O O O O O O O O O Si Si O O Si O O Si O O O O Hf O O O O O O O O O O O Hf Hf Hf O Hf O O O O O Hf Hf O O Hf O Hf O O O Hf O O O O Hf Hf O O Hf O O O O Hf Hf O O Hf Hf O O Hf O O Hf O O O Hf Hf O O O Hf O Hf O Hf O O O O O O Tm Tm Tm O Tm Tm Tm O Tm O O Tm O O O", "tags": "11101010110010101110000110000110000010011010110111100110111000100001110011112122211211121222111221212222121122212221211121121112211112211221222211111111111111111111", "positions_angstrom": [[8.105, 2.608, 13.018], [8.275, 4.136, 12.365], [3.977, 5.31, 14.825], [9.895, 1.526, 6.114], [8.443, 1.577, 11.754], [2.95, 8.216, 5.392], [5.91, 9.104, 18.319], [3.954, 6.67, 8.817], [8.998, 6.403, 13.259], [2.059, 0.478, 14.951], [7.539, 0.433, 5.346], [5.524, 9.154, 5.317], [4.626, 6.247, 15.956], [8.316, 4.594, 7.758], [9.228, 0.317, 11.05], [4.426, 3.384, 8.64], [4.191, 1.214, 12.021], [6.923, 5.364, 8.264], [2.008, 2.263, 10.46], [0.412, 2.685, 6.657], [1.203, 8.597, 7.304], [1.874, 0.763, 8.282], [1.94, 2.366, 6.241], [6.201, 6.674, 7.482], [9.378, 8.98, 16.162], [10.326, 4.081, 6.092], [7.068, 9.426, 5.787], [8.041, 10.284, 8.387], [0.317, 2.795, 8.286], [2.587, 5.925, 14.23], [3.361, 2.454, 11.342], [9.375, 7.399, 7.338], [2.1, 6.208, 6.886], [9.219, 7.242, 5.72], [4.06, 9.236, 6.047], [2.875, 1.327, 7.092], [8.759, 10.502, 16.068], [3.12, 4.274, 8.312], [8.546, 5.795, 5.395], [9.587, 5.21, 12.369], [9.143, 3.151, 17.635], [1.636, 7.568, 6.114], [9.558, 9.675, 12.08], [5.764, 4.244, 8.287], [7.244, 5.958, 9.71], [6.444, 7.068, 10.613], [8.265, 1.59, 6.223], [5.11, 7.647, 8.292], [0.55, 6.785, 10.487], [4.47, 3.007, 10.229], [7.894, 10.372, 10.021], [0.289, 7.352, 5.187], [3.415, 0.221, 6.048], [9.913, 5.673, 10.86], [5.835, 8.228, 9.63], [9.588, 9.929, 8.051], [5.42, 6.296, 11.546], [6.5, 2.32, 13.081], [10.4, 0.88, 10.128], [7.849, 1.303, 7.802], [10.303, 8.498, 8.101], [2.657, 5.803, 8.361], [1.538, 6.001, 9.474], [7.112, 9.356, 7.419], [8.732, 4.411, 6.214], [4.313, 8.902, 7.598], [8.168, 8.371, 5.186], [1.015, 1.708, 9.309], [7.558, 7.672, 11.583], [10.425, 8.031, 9.626], [4.19, 2.051, 7.738], [7.878, 3.098, 5.721], [6.055, 7.783, 16.163], [6.332, 1.105, 17.753], [0.689, 3.446, 19.438], [4.898, 9.212, 15.85], [0.924, 4.599, 23.641], [2.533, 1.172, 17.966], [4.425, 4.6, 23.641], [0.925, 9.849, 23.642], [9.677, 2.19, 21.632], [4.425, 1.388, 19.923], [9.872, 8.442, 14.717], [7.925, 9.848, 23.641], [7.779, 10.239, 18.07], [1.591, 3.837, 14.376], [6.412, 7.6, 19.528], [4.426, 9.848, 23.641], [2.518, 7.532, 19.473], [6.176, 10.165, 21.822], [6.174, 2.192, 21.632], [9.676, 10.165, 21.821], [7.948, 8.37, 16.698], [10.318, 8.651, 17.457], [1.003, 4.876, 18.04], [2.675, 8.698, 23.212], [4.422, 7.408, 23.579], [8.174, 8.74, 19.433], [9.676, 3.448, 23.214], [7.935, 3.433, 19.909], [4.426, 6.033, 22.111], [7.928, 4.599, 23.642], [7.928, 7.406, 23.582], [4.427, 2.158, 23.589], [9.766, 7.457, 19.396], [2.675, 4.917, 21.823], [4.446, 6.619, 19.813], [5.866, 3.82, 18.331], [9.676, 4.912, 21.819], [6.176, 3.448, 23.215], [9.676, 8.697, 23.213], [6.833, 7.413, 14.362], [0.926, 7.406, 23.586], [4.427, 0.786, 22.116], [2.67, 7.444, 21.628], [2.954, 9.13, 18.359], [0.926, 2.158, 23.587], [1.267, 1.853, 14.42], [8.265, 8.529, 13.225], [1.117, 10.19, 18.307], [2.677, 2.196, 21.634], [1.053, 0.131, 16.206], [9.555, 2.262, 19.483], [2.676, 3.45, 23.216], [0.964, 0.967, 20.016], [0.836, 8.723, 19.746], [2.541, 2.315, 19.534], [6.177, 4.916, 21.824], [6.176, 7.441, 21.63], [6.254, 2.25, 19.474], [7.96, 6.269, 19.986], [2.93, 3.961, 18.544], [7.823, 0.878, 19.902], [7.927, 0.783, 22.114], [0.925, 6.035, 22.112], [9.739, 0.697, 18.19], [2.384, 6.376, 17.827], [7.926, 2.156, 23.584], [0.927, 0.785, 22.115], [0.949, 6.181, 19.974], [7.928, 6.032, 22.112], [9.679, 7.441, 21.63], [6.176, 8.698, 23.212], [2.677, 10.169, 21.824], [3.569, 0.995, 15.332], [3.449, 3.869, 15.427], [0.773, 4.019, 16.171], [6.909, 9.927, 13.087], [8.881, 2.472, 14.368], [9.974, 1.865, 16.093], [6.234, 0.639, 11.688], [4.405, 5.315, 17.954], [5.202, 4.689, 13.956], [4.372, 10.526, 17.381], [7.886, 4.798, 18.302], [1.356, 7.8, 13.794], [3.049, 3.313, 12.691], [6.749, 5.757, 13.048], [0.312, 4.484, 13.061], [1.199, 7.357, 11.819], [4.546, 2.447, 14.052], [2.076, 9.705, 13.975], [9.762, 5.961, 18.014], [6.368, 6.462, 17.856]]}, "notes_on_the_results": {"known_limit": "Where our DFT code holds a lanthanide's 4f shell in the core, it uses pslibrary's PAW files with an added f projector. That projector was set by agreement with VASP, so a repeat in VASP isn't wholly independent. "}, "run_times": ["melt and quench of 2 cells with the learned potential PET-MAD, 64 runs (164 atoms): 2,026 to 4,630 s each on 4 vCPUs (AMD EPYC, Intel Xeon).", "r²SCAN relaxation in our DFT code, 127 runs (164 atoms): 117 to 1,345 s each on 16 vCPUs (AMD EPYC, Intel Xeon).", "HSE06 single point in our DFT code, 4 runs (164 atoms): 503 to 930 s each on 16 vCPUs (AMD EPYC, Intel Xeon)."]}